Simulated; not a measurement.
{"formula": "Cs3HSe", "space_group": "Pmmn", "property": "effective masses", "method": {"name": "r²SCAN+rVV10 without spin–orbit coupling or phonons, as the bare bands' conductivity masses, averaged over each edge's carriers at 300 K", "program": "The DFT code and BoltzTraP2 26.3.1", "known_error": "We have no test on bands as narrow as its holes', whose masses depend strongly on the functional, and whose real carriers often hop as small polarons, while in our tests the electrons' masses of 12 semiconductors were 8% off HSE06's."}, "notes": ["A carrier's mass is the harmonic mean over directions.", "The distance to the next band is the least at one k-point, among the states within 0.1 eV of the edge.", "Coordinates of k are in the reciprocal axes of the conventional cell.", "The remaining notes are on the crystal's structure and ground state.", "The gap in r²SCAN+rVV10 is typically 20 to 30% too narrow, by our tests."], "caution": "Some of these results are doubtful; see the notes after them.", "structure": {"origin_choice": 2, "cell": {"a": 5.246, "b": 7.739, "c": 9.12}, "sites": [["Cs", "2a", 0.25, 0.25, 0.0723], ["Cs", "4e", 0.25, -0.0003, 0.6557], ["H", "2a", 0.25, 0.25, 0.4069], ["Se", "2b", 0.25, 0.75, 0.1822]], "relaxed_in": "r²SCAN+rVV10", "starting_structure": "a calculated one from the Alexandria database"}, "values": {"electron_mass_mₑ": 0.99, "electron_masses_by_direction_mₑ": {"along b": 0.79, "along a": 0.97, "along c": 1.4}, "electron_density_of_states_mass_mₑ": 1.5, "effective_density_of_conduction_states_at_300_K_per_cm3": 4.6e+19, "conduction_bottom_at": "near k = (0, 0, 0.33)", "distance_to_the_next_conduction_band_eV": 0.42, "hole_mass_mₑ": 5.0, "hole_masses_by_direction_mₑ": {"along b": 3.9, "along a": 4.8, "along c": 7.6}, "hole_density_of_states_mass_mₑ": 8.2, "effective_density_of_valence_states_at_300_K_per_cm3": 5.9e+20, "valence_top_at": "near k = (0.27, 0, 0)", "distance_to_the_next_valence_band_eV": 0.0}, "ground_state": {"method": "r²SCAN+rVV10", "program": "dft", "energy_above_hull_meV_per_atom": 40, "magnetic_order": "none"}, "notes_on_the_results": {"notes": ["HSE06 puts the conduction bottom at zone-boundary point k = (0, 0, 0.5), so the electrons' masses may differ from these.", "HSE06 puts the valence top near k = (0.5, 0.19, 0), so the holes' masses may differ from these."]}, "run_times": {"this_property": ["r²SCAN+rVV10 single point with band energies, 3 runs (10 atoms, 24 k-points): from 11 s (bands at 1 k-point) to 34 s (bands at 36 k-points) on 4 vCPUs (Intel Xeon), summing to 78 s.", "r²SCAN+rVV10 single point with band energies, 4 runs (10 atoms, 24 k-points): from 8 s (bands at 216 k-points) to 23 s (bands at 320 k-points) on 16 vCPUs, summing to 62 s.", "BoltzTraP2, band interpolation and Boltzmann transport (10 atoms, 8 bands, 502 irreducible k-points): 12 s on 4 vCPUs (AMD EPYC).", "Together these used 23 vCPU-minutes."]}}